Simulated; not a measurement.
{"formula": "Sr(AsF3)(AsF6)2", "space_group": "P2_12_12_1", "property": "relaxed structure and formation energy", "method": {"name": "r²SCAN", "program": "dft", "known_error": "On oxides and halides in our tests, it missed measured formation enthalpies by 0.07 eV per atom and volumes by 1% on average. Its competing phases and elements may have used any of our builds. Put on one zero, their energies agreed within 0.13 meV per atom in nine of ten, but about one magnetic run in fifty ended in another state."}, "notes": ["The hull is built from a list of measured and predicted phases of these elements, in the same method. Most of those were relaxed by a learned potential and then loosely by DFT, which in a few left the potential's cell as it was.", "A label such as As1 counts that element's sites, in the structure's order.", "The formation energy is relative to fcc Sr (ferromagnetic in r²SCAN, unlike the real metal; the moments lower that metal by about 8 meV per Sr atom), black As (not its usual form) and F₂ molecules.", "Our list of phases has no other structure of this formula, so none was compared.", "The gap of a halide in r²SCAN is typically 25 to 35% too narrow, by our tests."], "caution": "Some of these results are doubtful; see the notes after them.", "structure": {"cell": {"a": 10.161, "b": 10.685, "c": 11.488}, "sites": [["Sr", "4a", 0.0021, 0.1353, 0.3694], ["As", "4a", 0.0452, 0.2588, 0.0193], ["As", "4a", 0.2389, 0.062, 0.6524], ["As", "4a", 0.2454, 0.5563, 0.849], ["F", "4a", -0.0109, 0.2051, 0.1561], ["F", "4a", 0.0113, 0.9104, 0.4469], ["F", "4a", 0.1441, 0.1411, 0.547], ["F", "4a", 0.128, 0.6093, 0.7556], ["F", "4a", 0.1205, 0.9505, 0.6709], ["F", "4a", 0.1559, 0.6172, 0.9677], ["F", "4a", 0.1676, 0.4132, 0.8611], ["F", "4a", 0.1751, 0.1544, 0.7599], ["F", "4a", 0.1588, 1.0127, 0.255], ["F", "4a", 0.1335, 0.4904, 0.4438], ["F", "4a", 0.1607, 0.5009, 0.2313], ["F", "4a", 0.1355, 0.8251, 0.1324], ["F", "4a", 0.1725, 0.2985, 0.3362], ["F", "4a", 0.1877, 1.0236, 0.0423], ["F", "4a", 0.2014, 0.2858, 0.0694]], "relaxed_in": "r²SCAN", "before_relaxation": {"source": "a guess, made by putting other elements into another crystal's structure, and relaxing or resizing it with learned potentials", "space_group": "P2_12_12_1", "cell": {"a": 10.467, "b": 10.548, "c": 11.258}, "sites": [["Sr", "4a", 0.0011, 0.1318, 0.3721], ["As", "4a", 0.0363, 0.2501, 0.0073], ["As", "4a", 0.2356, 0.0688, 0.6631], ["As", "4a", 0.2361, 0.5654, 0.8365], ["F", "4a", 0.0008, 0.1942, 0.1515], ["F", "4a", 0.0033, 0.9062, 0.4505], ["F", "4a", 0.1345, 0.1424, 0.5583], ["F", "4a", 0.1405, 0.6331, 0.7312], ["F", "4a", 0.1411, 0.9366, 0.6679], ["F", "4a", 0.1421, 0.6334, 0.9502], ["F", "4a", 0.1453, 0.4292, 0.8371], ["F", "4a", 0.154, 0.1384, 0.778], ["F", "4a", 0.1571, 0.999, 0.2661], ["F", "4a", 0.1626, 0.4947, 0.4426], ["F", "4a", 0.1649, 0.4982, 0.2241], ["F", "4a", 0.1649, 0.7955, 0.1584], ["F", "4a", 0.1689, 0.2951, 0.3355], ["F", "4a", 0.1745, 0.9928, 0.0479], ["F", "4a", 0.196, 0.268, 0.036]]}}, "values": {"formation_energy_eV_per_atom": -2.639, "energy_above_hull_meV_per_atom": 0, "cohesive_energy_eV_per_atom": 3.88, "band_gap_eV": 6.28, "gap_is_direct": true, "least_direct_gap_eV": 6.28, "density_g_per_cm3": 3.18, "volume_Å3_per_atom": 16.41, "magnetic_order": "none", "dimensions_of_bonding": 3, "is_polar": false, "nearest_neighbours_Å": {"As–F": 1.7, "Sr–F": 2.45}, "neighbours": {"Sr": "8 F at 2.45 to 2.57 Å [SrF₈ triangular dodecahedron]", "As1": "3 F (1 at 1.71, 1 at 1.76 and 1 at 1.77 Å) [AsF₃ trigonal pyramid]", "As2 and As3": "6 F at 1.70 to 1.77 Å [AsF₆ octahedron]", "F1, F2, F3, F6, F9, F11, F12 and F13": "1 As at 1.76 to 1.77 Å and 1 Sr at 2.45 to 2.57 Å", "F4, F5, F7, F8, F10, F14 and F15": "1 As at 1.70 to 1.73 Å"}, "lowest_mixture_of_other_formulas": [{"formula": "Sr(AsF6)2", "space_group": "I-42d", "share_of_atoms": 0.789, "formation_energy_eV_per_atom": -2.724, "structure_is_by_analogy": true}, {"formula": "AsF3", "space_group": "Pna2_1", "share_of_atoms": 0.21, "formation_energy_eV_per_atom": -2.271, "structure_is_from": "the Materials Project"}], "energy_above_that_mixture_meV_per_atom": -10}, "notes_on_the_results": {"notes": ["DFT reaches this structure both by itself and after a learned potential has taken the relaxation's first steps. No distortion of lower symmetry was looked for, except any that an order of spins or orbitals brings, so the crystal may be unstable against one.", "The crystal's relaxation moved far from the starting structure.", "Through its 8 F, Sr shares corners with 8 As. Through its 3 F, As1 shares corners with 2 Sr. Through their 6 F, As2 and As3 each share corners with 3 Sr.", "No moments survive from a start with parallel spins.", "The band gap is direct, at a point near k = (0, 0.24, 0). Here k is in the reciprocal axes of the conventional cell."]}, "run_times": {"relaxation_and_ground_state": ["The learned potential PET-MAD, first guess at the structure, which DFT may not use (76 atoms): 51 s on 4 vCPUs (AMD EPYC).", "r²SCAN single point, 3 runs (76 atoms): from 48 s (8 k-points, spin-polarised) to 88 s (36 k-points) on 16 vCPUs (Intel Xeon), summing to 3.1 min.", "r²SCAN relaxation, 2 runs (76 atoms, 8 k-points): 59 s (8 steps) and 59 s (9 steps) on 16 vCPUs (Intel Xeon).", "r²SCAN single point with band energies, 2 runs (76 atoms, 8 k-points): 86 s (bands at 9 k-points) and 3.4 min (bands at 47 k-points) on 16 vCPUs (Intel Xeon).", "Together these used 2.7 vCPU-hours."]}}